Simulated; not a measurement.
{"formula": "Ca8Ir2Ag", "space_group": "Cm", "property": "electric field gradients and quadrupole couplings", "method": {"name": "r²SCAN", "program": "dft", "known_error": "These runs use's own PAW data, which differ from the ground state's."}, "notes": ["The gradients are for atoms at rest. Vzz is the tensor's principal value of largest size. A coupling is the size of eQVzz/h, for the isotope's tabulated quadrupole moment Q (Stone, IAEA, INDC(NDS)-0833, 2021). A site's number counts its element's sites in the structure's order.", "Spin–orbit coupling is left out, which can move the gradients at and beside Ir. In our tests it moved some heavy elements' by next to nothing, and Bi's in Bi₂Se₃ by over half."], "caution": "Some of these results are doubtful; see the notes after them.", "values": {"sites": {"Ca1": {"Vzz_1e21_V_per_m2": 2.17, "asymmetry": 0.82, "isotope": "43Ca", "quadrupole_coupling_size_MHz": 2.14, "highest_NQR_line_MHz": 0.426}, "Ca2": {"Vzz_1e21_V_per_m2": 2.7, "asymmetry": 0.52, "isotope": "43Ca", "quadrupole_coupling_size_MHz": 2.66, "highest_NQR_line_MHz": 0.554}, "Ca3": {"Vzz_1e21_V_per_m2": -3.68, "asymmetry": 0.48, "isotope": "43Ca", "quadrupole_coupling_size_MHz": 3.63, "highest_NQR_line_MHz": 0.76}, "Ca4": {"Vzz_1e21_V_per_m2": -2.09, "asymmetry": 0.56, "isotope": "43Ca", "quadrupole_coupling_size_MHz": 2.06, "highest_NQR_line_MHz": 0.428}, "Ca5": {"Vzz_1e21_V_per_m2": 2.9, "asymmetry": 0.53, "isotope": "43Ca", "quadrupole_coupling_size_MHz": 2.86, "highest_NQR_line_MHz": 0.595}, "Ir": {"Vzz_1e21_V_per_m2": -8.1, "asymmetry": 0.17, "Vzz_axis": "at 81° to its shortest bond (to Ca)", "isotope": "191Ir", "quadrupole_coupling_size_MHz": 160, "highest_NQR_line_MHz": 80.3}, "Ag": {"Vzz_1e21_V_per_m2": -6.17, "asymmetry": 0.6}}}, "structure": {"cell": {"a": 8.924, "b": 13.066, "c": 5.806, "beta": 104.14}, "sites": [["Ca", "2a", 0, 0, 0], ["Ca", "2a", 0.2404, 0, 0.5804], ["Ca", "4b", 0.1169, 0.2593, 0.7861], ["Ca", "4b", 0.316, 0.3636, 0.3691], ["Ca", "4b", 0.4205, 0.137, 0.1983], ["Ir", "4b", 0.1194, 0.1846, 0.2886], ["Ag", "2a", 0.6179, 0, 0.8841]], "relaxed_in": "r²SCAN", "starting_structure": "a calculated one from the Alexandria database"}, "ground_state": {"method": "r²SCAN", "program": "dft", "energy_above_hull_meV_per_atom": 47, "magnetic_order": "none"}, "notes_on_the_results": {"notes": ["By Löwdin's projections in the DFT code, Ir's d orbitals hold 8.40 electrons, and dxy + dx²−y² − (dxz + dyz)/2 − dz² is 0.00, with z along the axis of Vzz. These counts move charge from anions to cations, so they compare only between sites with like neighbours, and to about 0.03 electron. A positive imbalance makes Vzz more positive, but uneven p orbitals, which aren't counted, often outweigh it.", "The gradient at Ir is less sure than the known error says.", "At Ca1, Ca2, Ca3, Ca4, Ca5 and Ag, a coarser mesh of k-points may change the gradient by up to a quarter, or by 0.04 × 10²¹ V/m² where it is small.", "Where the asymmetry is near 1, Vzz's sign and axis say little."]}, "run_times": {"this_property": ["r²SCAN single point with electric field gradients (11 atoms, 640 k-points): 8.2 min on 4 vCPUs (Intel Xeon).", "r²SCAN single point with electric field gradients on a coarser k-mesh as a check (11 atoms, 324 k-points): 2.7 min on 4 vCPUs (Intel Xeon).", "r²SCAN single point (11 atoms, 324 k-points): 30 s on 16 vCPUs (AMD EPYC).", "Together these used 52 vCPU-minutes."]}}